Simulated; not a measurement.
{"formula": "PuP", "space_group": "Fm-3m", "property": "Bader charges", "method": {"name": "r²SCAN, with Bader's analysis of the density", "program": "our DFT code", "known_error": "In our tests on over 100 crystals, our DFT code's and VASP's mean charges of an element differed by 0.01 e in the median, and by about 0.3 e at most, in perchlorates, where our DFT code's match a calculation with all the electrons."}, "notes": ["A Bader charge is not an oxidation state: in a salt it's usually smaller, and in an alloy it also counts how the atoms share the space.", "Our own script averages the atoms' charges, and gives any maximum of the density on a bond between two like atoms of a non-metal or metalloid to those atoms.", "Electrons between the atoms, as in an electride, count as an atom's unless the density has a maximum there.", "The values leave out spin–orbit coupling.", "The remaining notes are on the crystal's structure and ground state.", "A partly filled 5f shell has several states in r²SCAN, and a calculation can end in one that is up to 0.1 eV per atom above the lowest, with another gap and another ranking of the magnetic orders. In our tests, r²SCAN's volumes for metals with moments on plutonium ran from 6% too small to 10% too large.", "The ground state's moments on plutonium are the spins alone, without the orbital moments that spin–orbit coupling brings. The real moments on plutonium, and their order, may be quite different, and in many such metals they vanish.", "DFT can miss strong correlation in the 5f bands of plutonium, so the real states at the Fermi level may be quite different.", "r²SCAN can give a metal moments that are too large, or that the real one lacks, and can choose the wrong order."], "caution": "The crystal's structure or ground state is in some doubt; see the notes after the results.", "values": {"mean_charges_e": {"Pu": 1.56, "P": -1.56}, "mean_basin_volumes_Å3": {"Pu": 20.7, "P": 26.2}}, "structure": {"cell": {"a": 5.725}, "sites": [["Pu", "4a", 0, 0, 0], ["P", "4b", 0.5, 0.5, 0.5]], "relaxed_in": "r²SCAN", "starting_structure": "a measured one from the Crystallography Open Database"}, "ground_state": {"method": "r²SCAN", "program": "our DFT code", "energy_above_hull_meV_per_atom": 0, "magnetic_order": "ferromagnetic", "kind_of_order_is_decided_in_this_method": false}, "notes_on_the_results": {"notes": ["The remaining notes are on the crystal's structure and ground state.", "The magnetic order is undecided, since the lowest states are too close to rank with confidence."]}, "run_times": {"this_property": ["Our DFT code, r²SCAN single point with Bader charges (2 atoms, 6,912 k-points, spin-polarised): 35 s on 4 vCPUs (AMD EPYC)."]}}